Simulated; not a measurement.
{"material": "amorphous Ge₇Se₆₈S₂₅", "family": "selector and phase-change alloys", "design": {"base": "Se", "second": "Ge", "second_percent": 7, "third": "S", "third_percent": 25, "fourth": null, "fourth_percent": 0}, "nominal_atomic_percent": {"Ge": 7.0, "S": 25.0, "Se": 68.0}, "method": "One cell of this glass, which learned potentials quenched from the melt and DFT then relaxed. One cell's values scatter about the glass's. The melts were cooled under a load, which was chosen to bring six trial glasses near their measured densities. So fast a quench leaves more disorder than a real glass has, and the composition may really crystallise or unmix. VASP then calculated the cells in r²SCAN+rVV10 at one k-point, without spin. A cell counts as relaxed if no force is over 0.15 eV/Å. A learned potential proposes how the ions follow a strain or a field, and directions in which it slides are pinned. That can leave one cell's modulus a fifth too high. The moduli are Voigt's averages, an upper bound. Neighbours are counted within 0.4 Å of the sum of their covalent radii but not across four-membered rings, and their means are over the atoms. The mean bond length averages each kind of bond's median. The formation energy is from the elements' crystals and molecules, whose runs had their own cutoff and k-meshes, with no correction. The electrons' responses are plain r²SCAN's. The spectrum is of independent electrons on a finer mesh, with the empty bands raised by HSE06's shift. Tauc's line is fitted where α is 100,000 to 400,000 per cm. The index is at 1550 nm, from that spectrum alone. The index leaves out the defects' absorption, below the Tauc gap or under 0.25 eV in r²SCAN. A nearly gapless cell's index can be a fifth from the others'.", "check_against_measurements": {"summary": "Against measurements on chalcogenide films and glasses, this method's mean error, and its root-mean-square error in a change, were: density 3% low and 4% (32 cases, and 1 with no value); Young's modulus 14% low and 20% (32 cases); index 7% high and 11% (18 cases); dielectric constant κ 4% high and 24% (8 cases, and 2 with no value); Tauc gap 22% low and 29% (27 cases). Over amorphous materials of all sorts, they were 1% high and 2% for 50 bond lengths, and 1% high and 13% for 53 coordination numbers. Between like materials the Tauc gap did no better than predicting no change. There were too few cases to judge dielectric constant κ. No formation energy or thermal conductivity was compared.", "properties": {"density": {"bar": "met", "least_change_taken_as_resolved": "10%"}, "Young's modulus": {"bar": "missed, with an error in a change of 20%, against a bar of 13% and 44% for predicting no change", "least_change_taken_as_resolved": "22%"}, "refractive index": {"bar": "missed, with an error in a change of 11%, against a bar of 3.5% and 22% for predicting no change", "least_change_taken_as_resolved": "13%"}, "mean bond length": {"bar": "missed, with an error in a change of 2.7% among films, against a bar of 2% and 22% for predicting no change", "least_change_taken_as_resolved": "4%"}, "mean coordination number": {"bar": "missed, with an error in a change of 13% (15% among films), against a bar of 10% and 69% for predicting no change", "least_change_taken_as_resolved": "17%"}}, "failed": {"Tauc gap, between like materials": "an error in a change of 29%, against a bar of 9% and 24% for predicting no change"}}, "atoms_in_the_cell": {"Ge": 7, "S": 25, "Se": 68}, "density_g_per_cm3": 3.685, "youngs_modulus_gpa": 12.218, "mean_coordination": 2.14, "mean_bond_length_angstrom": 2.304, "formation_energy_ev_per_atom": 0.027, "static_dielectric_constant": 6.6, "refractive_index": 2.413, "tauc_gap_ev": 1.686, "bulk_modulus_gpa": 10.634, "shear_modulus_gpa": 4.669, "electronic_dielectric_constant": 5.81, "hse06_gap_between_levels_at_gamma_ev": 1.986, "failures": [], "structure_from_the_learned_potential": {"cubic_cell_side_angstrom": 14.358, "positions_angstrom": {"Ge": [[6.102, 0.617, 3.896], [7.251, 13.589, 1.613], [2.71, 9.358, 2.091], [7.675, 14.015, 8.47], [13.139, 8.356, 8.251], [6.449, 12.994, 12.805], [5.1, 9.077, 3.664]], "S": [[8.851, 7.443, 14.263], [11.44, 8.319, 9.745], [7.742, 13.432, 3.781], [0.477, 5.48, 2.552], [0.042, 6.073, 10.318], [4.754, 0.012, 5.592], [7.997, 10.642, 7.957], [5.902, 9.231, 5.753], [3.392, 7.663, 3.357], [0.539, 9.775, 2.422], [4.461, 14.063, 12.845], [10.591, 11.486, 4.616], [9.912, 8.126, 8.403], [11.974, 10.972, 12.638], [12.867, 6.622, 6.858], [2.084, 11.171, 5.545], [0.293, 10.826, 0.669], [13.869, 12.615, 3.709], [4.126, 10.92, 2.842], [8.736, 3.889, 12.947], [8.244, 1.291, 7.048], [5.26, 0.234, 1.863], [11.518, 0.87, 3.216], [10.113, 3.911, 11.497], [12.109, 1.119, 8.054]], "Se": [[9.834, 10.857, 13.398], [3.827, 6.546, 11.316], [2.612, 12.554, 9.915], [9.257, 5.999, 8.364], [10.008, 11.532, 8.029], [7.904, 0.529, 12.717], [2.999, 9.004, 14.097], [13.311, 12.357, 9.602], [8.942, 0.467, 0.536], [1.706, 5.317, 6.932], [8.836, 2.651, 8.711], [10.765, 6.293, 0.168], [5.819, 6.284, 12.616], [6.74, 12.286, 7.118], [4.944, 10.231, 11.632], [6.793, 11.551, 10.957], [13.192, 10.178, 6.719], [2.768, 1.335, 9.912], [1.379, 5.601, 0.554], [7.074, 6.144, 9.23], [0.91, 11.174, 7.392], [11.694, 8.601, 3.807], [9.789, 9.461, 4.961], [4.566, 8.145, 7.116], [0.706, 9.247, 13.554], [4.84, 3.486, 2.851], [9.543, 13.148, 9.685], [7.092, 6.407, 2.987], [3.624, 4.711, 9.968], [1.55, 13.029, 4.42], [3.421, 10.347, 9.872], [12.702, 2.671, 2.782], [11.145, 9.463, 1.738], [11.094, 1.857, 11.547], [9.028, 8.791, 12.566], [6.958, 8.643, 2.291], [10.425, 11.709, 2.426], [10.396, 5.692, 4.424], [13.128, 2.913, 8.719], [6.285, 0.63, 10.146], [0.683, 8.082, 9.695], [0.429, 7.019, 5.874], [14.068, 4.657, 13.52], [5.518, 6.03, 7.421], [4.769, 1.828, 6.919], [10.566, 3.574, 5.563], [12.012, 13.163, 12.577], [0.14, 0.912, 14.235], [1.37, 3.733, 3.606], [9.807, 4.183, 0.516], [0.666, 12.759, 11.204], [12.574, 14.089, 4.778], [8.297, 6.447, 5.021], [13.27, 2.458, 11.071], [2.966, 12.761, 13.849], [6.874, 11.63, 0.35], [12.538, 14.033, 0.349], [5.139, 5.763, 0.377], [6.735, 2.967, 9.719], [2.556, 1.97, 7.614], [2.952, 4.685, 5.076], [6.848, 2.863, 3.947], [13.648, 13.878, 7.844], [2.073, 3.214, 11.076], [13.082, 6.255, 12.12], [12.799, 3.529, 5.002], [1.977, 14.303, 0.954], [5.138, 3.345, 0.558]]}}, "structure_relaxed_by_dft": {"cubic_cell_side_angstrom": 14.438, "positions_angstrom": {"Ge": [[6.198, 0.478, 4.068], [7.378, 13.706, 1.711], [2.531, 9.444, 2.099], [7.655, 14.096, 8.545], [13.33, 8.457, 8.315], [6.519, 13.034, 13.015], [5.159, 9.162, 3.382]], "S": [[9.813, 7.414, 0.399], [11.51, 8.547, 9.652], [7.987, 13.57, 3.856], [0.791, 5.618, 2.397], [14.261, 6.097, 10.322], [4.923, 14.323, 5.806], [8.139, 10.72, 8.016], [6.047, 9.534, 5.424], [3.435, 7.75, 3.276], [0.44, 9.722, 2.905], [4.511, 14.037, 13.104], [10.742, 11.782, 5.036], [10.118, 8.206, 8.19], [12.213, 10.889, 12.632], [13.027, 6.752, 6.867], [2.207, 11.349, 5.578], [13.897, 10.306, 1.204], [14.186, 12.945, 3.715], [4.136, 10.957, 2.488], [9.057, 4.173, 13.551], [8.347, 1.275, 7.139], [5.321, 0.106, 2.034], [11.843, 1.116, 3.216], [9.899, 3.909, 11.692], [11.993, 0.989, 8.105]], "Se": [[9.994, 10.301, 12.611], [4.094, 6.508, 11.593], [2.6, 12.802, 10.005], [9.217, 6.198, 8.492], [10.062, 11.715, 8.324], [7.781, 0.64, 12.861], [2.283, 9.184, 14.173], [13.386, 12.367, 9.637], [8.94, 0.585, 0.525], [1.651, 5.268, 6.911], [8.468, 2.837, 8.703], [11.576, 6.195, 0.753], [6.177, 5.762, 12.501], [6.868, 12.346, 7.133], [4.799, 10.284, 11.728], [6.746, 11.532, 11.163], [13.406, 10.273, 6.765], [2.797, 1.625, 9.565], [1.725, 5.432, 0.386], [7.053, 6.698, 9.269], [1.006, 11.34, 7.426], [11.228, 8.807, 3.435], [9.819, 9.838, 5.057], [4.732, 8.644, 6.937], [14.414, 8.659, 14.285], [4.835, 3.353, 2.818], [9.354, 13.236, 9.992], [6.986, 6.353, 3.242], [3.448, 5.287, 9.742], [1.776, 13.275, 4.559], [3.399, 10.594, 9.88], [12.991, 2.949, 2.849], [10.271, 10.275, 1.827], [10.734, 1.851, 11.63], [9.89, 8.013, 12.661], [7.026, 8.427, 2.114], [11.021, 12.236, 2.773], [10.437, 5.966, 4.494], [12.919, 2.782, 8.933], [6.102, 0.604, 10.106], [0.703, 8.083, 9.835], [0.523, 7.13, 5.919], [0.06, 4.458, 13.493], [5.594, 6.518, 7.404], [3.94, 1.957, 6.014], [10.719, 3.83, 5.617], [12.006, 13.072, 12.606], [0.219, 0.471, 0.022], [1.535, 3.912, 3.599], [10.535, 3.99, 0.676], [0.618, 12.913, 11.249], [12.814, 14.357, 4.783], [8.312, 6.612, 5.17], [13.004, 2.214, 11.24], [3.013, 12.471, 13.674], [7.162, 11.72, 0.438], [12.525, 13.985, 0.291], [5.683, 5.525, 0.289], [6.221, 2.857, 9.336], [2.095, 1.392, 7.301], [3.084, 4.882, 5.147], [6.738, 2.814, 4.136], [13.617, 13.921, 7.884], [1.858, 3.604, 10.337], [13.274, 6.108, 12.318], [12.953, 3.839, 5.092], [1.858, 13.503, 0.985], [5.383, 3.144, 0.59]]}}, "run_times": ["melt and quench on a learned NEP in LAMMPS, and an anneal on PET-MAD-S 1.6, 6 runs (100 atoms): 904 to 1,381 s each on 4 vCPUs (AMD EPYC, Intel Xeon).", "r²SCAN+rVV10 relaxation in VASP, 6 runs (100 atoms): 387 to 2,730 s each on 16 vCPUs (AMD EPYC, Intel Xeon).", "r²SCAN response to a field in VASP, 3 runs (100 atoms): 1,099 to 2,760 s each on 16 vCPUs (AMD EPYC, Intel Xeon).", "r²SCAN+rVV10 force constants in VASP, 3 runs (100 atoms): 527 to 793 s each on 16 vCPUs (AMD EPYC).", "r²SCAN+rVV10 elastic constants in VASP, 6 runs (100 atoms): 932 to 1,839 s each on 16 vCPUs (AMD EPYC, Intel Xeon).", "HSE06 levels in VASP, 4 runs (100 atoms): 180 to 1,503 s each on 16 vCPUs (AMD EPYC, Intel Xeon).", "r²SCAN optical spectrum in VASP, 4 runs (100 atoms): 593 to 1,071 s each on 16 vCPUs (AMD EPYC).", "r²SCAN response to a field in VASP, with no result: 156 s on 16 vCPUs (AMD EPYC)."]}